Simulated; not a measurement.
{"formula": "Ba8SrMg2", "space_group": "C2/m", "property": "magnetic moments under pressure", "method": {"name": "r²SCAN, from cells of slightly less and more volume with the shape and atoms relaxed, at 0 K", "program": "dft", "known_error": "In our tests of r²SCAN on three strongly magnetic metals, the net moment's fall with pressure was within 12% of the measured one in two of them, but three times too small in YFe₂, and in 29 crystals whose d ln m/d ln V was 1 or more, another meta-GGA found no magnetic order in half, and typically differed by a factor of two in the rest."}, "caution": "The crystal's structure or ground state is in some doubt; see the notes after the results.", "structure": {"cell": {"a": 20.601, "b": 6.448, "c": 10.098, "beta": 113.35}, "sites": [["Ba", "4i", 0.1205, 0, 0.4818], ["Ba", "4i", 0.1904, 0, 0.9505], ["Ba", "4i", 0.34, 0, 0.758], ["Ba", "4i", 0.4451, 0, 0.2686], ["Sr", "2a", 0, 0, 0], ["Mg", "4i", 0.2799, 0, 0.3446]], "relaxed_in": "r²SCAN", "starting_structure": "a calculated one from the Alexandria database"}, "values": {"log_moment_slope_with_log_volume": 0.62, "hydrostatic_bulk_modulus_GPa": 9.6}, "ground_state": {"method": "r²SCAN", "program": "dft", "energy_above_hull_meV_per_atom": 48, "magnetic_order": "ferromagnetic", "kind_of_order_is_decided_in_this_method": false}, "notes_on_the_results": {"notes": ["With 2% less and more volume (steps of 0.02 in ln V), and the shape and atoms relaxed, in the same magnetic order, the pressure changes by +0.20 and −0.19 GPa, which is a bulk modulus of 9.6 GPa. Each 1% of volume changes a by 0.36%, b by 0.32% and c by 0.26%, and the angles too.", "The integral of the spin density's size, which is 0.48 μB per atom, changes by −1.34% when squeezed and by +1.15% when stretched, so d ln m/d ln V is 0.62. The net moment changes by +0.013 and −0.020 μB per formula unit.", "The remaining notes are on the crystal's structure and ground state.", "The magnetic order is undecided, since the lowest states are too close to rank with confidence. DFT often gives a metal weak moments that the real one lacks, so this one's may not be real."]}, "run_times": {"this_property": ["r²SCAN relaxation in a fixed cell, 9 runs (11 atoms, 160 k-points, spin-polarised): from 3.0 min (3 steps) to 7.1 min (4 steps) on 16 vCPUs (Intel Xeon), summing to 37 min."]}}